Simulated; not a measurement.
{"formula": "YBiS", "space_group": "P4/nmm", "property": "band gap", "method": {"name": "HSE06, without phonons or spin–orbit coupling, but for the values that name the coupling", "program": "dft", "known_error": "In our tests HSE06 closed several narrow gaps, of up to 0.3 eV, and an optical one of 0.75 eV. A zero can also be false where the real crystal has a lower symmetry."}, "notes": ["The calculation keeps the crystal's symmetry, so it could miss a gap that needs orbitals or charges to order, or atoms to pair."], "values": {"band_gap_eV": 0.0, "band_gap_with_spin_orbit_eV": 0.0}, "structure": {"origin_choice": 2, "cell": {"a": 4.685, "c": 7.856}, "sites": [["Y", "2c", 0.25, 0.25, 0.3334], ["Bi", "2a", 0.75, 0.25, 0], ["S", "2b", 0.75, 0.25, 0.5]], "relaxed_in": "r²SCAN+rVV10", "starting_structure": "a calculated one from the Alexandria database"}, "ground_state": {"method": "r²SCAN+rVV10", "program": "dft", "energy_above_hull_meV_per_atom": 122, "band_gap_eV": 0.0, "band_gap_with_spin_orbit_eV": 0.0, "magnetic_order": "none"}, "notes_on_the_results": {"notes": ["When HSE06 is made self-consistent with spin–orbit coupling, there is still no gap."]}, "run_times": {"this_property": ["HSE06 single point with band energies (6 atoms, 108 k-points, bands at 3 k-points): 17 s on 16 vCPUs (AMD EPYC).", "r²SCAN+SOC single point with band energies (6 atoms, 150 k-points, with a search for the band edges over many further k-points): 18 s on 16 vCPUs (AMD EPYC).", "HSE06+SOC single point with band energies (6 atoms, 108 k-points, bands at 2 k-points): 80 s on 16 vCPUs (AMD EPYC).", "r²SCAN single point, 2 runs (6 atoms): 5 s (75 k-points) and 12 s (512 k-points) on 4 vCPUs.", "r²SCAN single point with band energies (6 atoms, 294 k-points, bands at 144 k-points): 13 s on 4 vCPUs (Intel Xeon).", "Together these used 33 vCPU-minutes."]}}